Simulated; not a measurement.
{"material": "amorphous B₄₆H₃₈N₁₆ at 1.966 g/cm³", "nominal_atomic_percent": {"B": 46.0, "H": 38.0, "N": 16.0}, "how_its_cells_were_made": "Learned potentials (NEPs) cooled 6 melts of about 135 atoms (starting temperature 3100 to 3300 K) at 6.8 to 7.2 K/ps, at the stated density. Of several coolings of each, the amorphous one of lowest energy was annealed by the learned potential PET-MAD. The amorphous ones were 5 from NEP89. VASP, in r²SCAN+rVV10 without spin, then relaxed each glass's atoms at 0 K. Springs hindered gas molecules from forming while it was hot. The density is an input. So fast a quench leaves far more dangling bonds than a real film has, and the composition may really crystallise or unmix.", "remarks": ["Some of these results are doubtful; see the notes after them."], "cell": "Number 3 of 5. One cell's values scatter about the glass's.", "atoms_in_the_cell": {"B": 63, "H": 51, "N": 22}, "structure": {"method": "A learned potential's quench, last relaxed in r²SCAN+rVV10 by our DFT code.", "cubic_cell_side_angstrom": 9.579, "positions_angstrom": {"B": [[8.65, 3.08, 8.15], [6.73, 3.23, 3.49], [1.47, 6.42, 7.98], [4.59, 6.83, 4.05], [2.41, 0.81, 4.34], [7.27, 3.62, 9.09], [6.67, 0.86, 4.27], [4.09, 7.97, 1.03], [4.53, 1.97, 3.77], [6.88, 7.6, 0.03], [6.68, 5.55, 4.54], [7.3, 3.8, 7.41], [8.07, 2.41, 6.66], [4.07, 7.31, 8.93], [3.88, 0.63, 8.87], [0.3, 5.33, 8.53], [0.44, 6.77, 3.14], [7.75, 3.79, 5.76], [6.69, 9.24, 9.19], [5.42, 9.47, 7.87], [8.88, 1.38, 7.75], [3.96, 4.85, 7.36], [3.13, 8.82, 9.48], [4.57, 9.17, 4.28], [5.7, 8.7, 1.12], [1.0, 3.08, 1.99], [3.76, 8.79, 7.87], [8.31, 0.4, 9.17], [2.44, 7.99, 3.99], [1.48, 5.98, 0.04], [5.88, 6.75, 8.58], [2.76, 4.4, 6.15], [1.05, 5.11, 6.86], [4.14, 0.14, 0.93], [4.46, 4.37, 3.64], [6.4, 2.48, 6.63], [0.28, 0.68, 1.29], [3.11, 2.07, 8.52], [1.6, 2.16, 7.69], [2.43, 5.59, 4.04], [6.2, 2.43, 0.2], [2.74, 4.98, 0.49], [0.54, 9.39, 3.62], [4.23, 3.31, 8.18], [1.48, 3.37, 6.54], [6.69, 8.06, 7.96], [0.71, 0.15, 6.07], [3.11, 2.77, 6.89], [3.32, 3.28, 0.17], [0.64, 3.6, 8.15], [1.72, 2.63, 9.37], [2.67, 5.92, 6.92], [5.05, 7.78, 7.49], [3.07, 6.04, 8.64], [8.15, 2.18, 9.53], [1.11, 4.32, 0.15], [5.47, 0.71, 9.55], [4.06, 4.66, 9.11], [5.39, 7.0, 0.65], [8.77, 1.8, 3.17], [6.81, 8.0, 4.34], [7.05, 1.01, 0.57], [5.87, 3.04, 8.14]], "H": [[4.93, 7.37, 6.4], [8.76, 5.69, 8.6], [0.34, 4.08, 1.08], [4.94, 5.18, 6.76], [5.6, 0.56, 6.92], [7.25, 0.81, 1.69], [6.2, 8.91, 2.15], [7.05, 3.77, 2.44], [2.56, 2.6, 3.23], [7.91, 7.2, 0.41], [8.93, 3.82, 3.11], [8.23, 6.62, 5.27], [3.78, 0.76, 1.86], [7.49, 4.87, 6.81], [3.87, 4.52, 2.61], [8.19, 9.3, 5.31], [2.98, 6.8, 6.22], [2.17, 1.43, 1.4], [8.73, 2.78, 5.65], [9.24, 8.44, 0.6], [6.19, 5.7, 8.2], [0.93, 2.97, 5.57], [3.48, 7.54, 1.93], [7.33, 4.58, 0.2], [2.66, 3.59, 4.37], [0.97, 0.21, 8.12], [0.3, 7.77, 5.52], [5.56, 6.09, 1.39], [5.66, 5.76, 2.81], [1.97, 3.68, 2.29], [6.18, 1.85, 7.71], [3.76, 2.87, 1.19], [5.79, 2.97, 1.16], [9.41, 8.08, 7.09], [3.62, 2.07, 6.09], [5.06, 4.89, 0.11], [1.22, 7.56, 7.85], [5.61, 2.47, 5.78], [7.57, 7.96, 7.19], [1.17, 6.78, 0.84], [6.72, 9.33, 6.0], [8.83, 2.43, 0.86], [0.24, 5.38, 6.03], [8.17, 7.36, 2.29], [1.96, 8.76, 0.03], [0.57, 4.76, 3.79], [8.15, 0.31, 7.83], [8.51, 5.73, 2.08], [7.35, 8.2, 3.28], [3.03, 5.36, 1.56], [3.0, 8.86, 6.96]], "N": [[0.74, 0.92, 7.41], [5.24, 3.15, 3.67], [1.09, 5.6, 3.65], [9.46, 9.36, 0.24], [3.18, 6.78, 3.96], [1.28, 1.84, 1.08], [3.14, 9.16, 4.38], [1.0, 0.66, 4.78], [7.46, 1.88, 3.71], [1.06, 8.04, 3.53], [9.47, 3.0, 2.91], [9.4, 0.55, 2.65], [7.29, 4.26, 4.6], [5.31, 7.99, 4.23], [0.09, 8.48, 6.2], [7.2, 9.32, 5.1], [3.11, 4.44, 4.66], [8.84, 6.62, 2.41], [3.07, 1.88, 3.71], [5.37, 5.6, 3.8], [5.26, 0.81, 4.16], [7.26, 6.72, 4.99]]}}, "density": {"method": "It's an input.", "g_per_cm3": 1.97}, "pressure": {"method": "The static pressure at that density, in r²SCAN+rVV10 by our DFT code.", "known_error": "It was within 1.5 GPa of VASP's in 19 films. It depends on the quench, and isn't a prediction of a deposited film's stress.", "caution": "Some of these results are doubtful; see the notes after them.", "gpa": 13.2, "notes_on_the_results": {"caution": ["At this density the quenched network is strongly compressed, so the values below aren't those of a film that is free of stress."]}}, "thermal_conductivity": {"method": "Calculated by the harmonic theory of Allen and Feldman, in r²SCAN+rVV10 without spin, by our plane-wave PAW DFT code. That relaxed the cell's atoms again at its volume, to 0.003 eV/Å, and found its force constants by perturbation theory, at 500 eV and the k-point (¼, ¼, ¼). They were interpolated to 4×4×4 wavevectors, with the long-ranged forces of the Born charges. A mode's diffusivity sums its couplings to the others by the heat flux, and we gave that sum's delta function a Gaussian's standard deviation of 2.1 meV, which is four spacings of the lower half of the modes. The modes have Bose–Einstein statistics, and the structure is frozen at every temperature. Anharmonicity, the long free paths of sound waves, any electrons' heat and a film's interfaces are left out.", "known_error": "It failed its check, and can read far too low. For 17 films of silicon nitride, silicon and carbon at room temperature, it gave a median 0.7 of the measured value, and 0.4 to 1.0 for eight in ten. It told them apart no better than one constant does. Hydrogenated silicon came out at a third of the measured value, and a bulk diamond-like carbon at under a tenth. Three carbon films read 0.8 to 1.5 at room temperature, and 0.4 to 0.9 at 100 K.", "cautions": ["Some of these results are doubtful; see the notes after them."], "at_300_k_w_per_m_k": 0.993, "along_x_y_and_z_at_300_k_w_per_m_k": [1.08, 1.23, 0.668], "by_temperature_w_per_m_k": {"100 K": 0.393, "150 K": 0.584, "200 K": 0.745, "250 K": 0.88, "300 K": 0.993, "400 K": 1.16, "500 K": 1.27, "600 K": 1.35}, "notes_on_the_results": {"cautions": ["In this cell, halving or doubling the Gaussian changes the value at 100 K by 20%."]}}, "dielectric_response": {"method": "Perturbation theory in r²SCAN+rVV10 by our DFT code, on a shifted 2×2×2 mesh, with the ions' part from the harmonic modes at Γ. One soft mode can dominate that part in a cell.", "known_error": "These weren't checked against measurements, and defect levels in a quenched cell's gap can inflate them. In 16 cells the electronic constant was a median 7% above that of a method in VASP, and the static one 11%.", "electronic_dielectric_constant": 4.91, "static_dielectric_constant": 6.38, "mean_born_charges_e": {"B": 0.68, "H": -0.02, "N": -1.89}}, "notes_on_the_results": {"remarks": ["1 of the 6 melts ended with crystallites or stacked layers, and is left out."]}, "run_times": ["r²SCAN+rVV10 relaxation, perturbation theory with a field and Allen–Feldman sums in our DFT code (136 atoms): 557 s on 16 vCPUs (AMD EPYC)."]}